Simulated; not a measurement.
{"subject": "Diffusion of one Ru adatom on Ir(111) with a quarter monolayer of N", "series": ["Adatoms on Ir(111) with a quarter monolayer of N, in which the adatom changes", "Ru adatoms on Ir(111), with a quarter monolayer of an adsorbate, in which the adsorbate changes"], "substrate": "The cell has Ir₆₄N₄ and one adatom, in 10.84 × 10.84 Å at 60°, and is 23.4 Å high. It was cut from the fcc crystal (a = 3.834 Å in r²SCAN+rVV10), with close-packed rows along x, and its lowest 32 atoms are held. The added element's arrangement is a chosen model, p(2×2) and begun in the fcc hollows, and wasn't compared with others, such as mixed, clustered or misfitted ones. The clean slab was relaxed in each semilocal method, also from one random shake, which found nothing lower by over 0.02 eV. The lowest site's slab was also relaxed without its adatom. It ended under that clean slab, by 0.30 eV in r²SCAN+rVV10 (with atoms moved by up to 1.6 Å), 0.35 eV in PBEsol (with atoms moved by up to 1.6 Å) and 0.32 eV in RPBE (with atoms moved by up to 1.6 Å). So there adsorption energies count from that reconstructed layer, which this cell's size may select, and whose arrangement the site may or may not share. The clean surface's other values, the changes from it and the names of places are of the first structure. No other reconstruction was tried, whatever the real face does.", "method": {"r²SCAN+rVV10": "Plane-wave PAW in the DFT code, with a cutoff of 570 eV (the middle of a smooth one), 3 × 3 k-points centred on Γ, Gaussian smearing of 0.15 eV extrapolated to zero, and a dipole correction. Spin is collinear, with a free moment. Each site and saddle is converged to 0.03 eV/Å on DFT's own forces, and each saddle's DFT curvature along its path is negative or nearly zero, unless a doubt says otherwise. Forces had an SCF tolerance of 1e-6 eV an atom, which is looser than the default. Each energy had the default, and the program's search for lower electronic states.", "PBEsol": "Converged in the same way at its own lattice constant (-0.1%), with a cutoff of 510 eV. r²SCAN+rVV10's points didn't give its barriers, so it had a search of its own, from those paths.", "RPBE": "Converged in the same way at its own lattice constant (+1.4%), with a cutoff of 510 eV. r²SCAN+rVV10's points didn't give its barriers, so it had a search of its own, from those paths.", "search": "The learned potential PET-MAD-S v1.6.0 and then PET-OMat-S v1.0.0, corrected to this case's 163 r²SCAN+rVV10 points, proposed the structures. From 10 unlike places it found 37 sites and traced 204 paths between sites. Exchange with the surface's atoms isn't covered. Every energy here is DFT's, but which sites a saddle joins, and the stability of each point in other directions, rest on that corrected potential.", "left_out": "The energies have no zero-point or thermal part, and no spin–orbit coupling. The cell is neutral, and the surface has no defects but those named."}, "known_errors": ["No measurement on a strained, capped, alloyed or partly covered metal was compared. Against 87 measured barriers on flat faces, mostly of metals, r²SCAN+rVV10's median error is 26% (0.08 eV), more often too high than too low, which misses our mark of 20%. Between cases that share an adatom or a substrate and differ by over 0.1 eV, it has the right order in 169 of 186 pairs, with a mean error of 47% of the mean difference. The measurements have errors too, and those of different laboratories sometimes differ severalfold. On the 67 that all three have, the median errors are 25% in r²SCAN+rVV10, 26% in PBEsol and 19% in RPBE.", "Against 26 measured adsorption energies of metal atoms, nearly all on metals, r²SCAN+rVV10's median error is 26% (0.53 eV; always guessing the measured median gives 15%), and it binds too strongly in 21. That misses our mark of 10%.", "A harder search from other starts, begun on another potential, was made for 24 random cases of this sort. It changed none of 31 barriers by over 0.03 eV, and 2 more had a value in only one of the searches. Rearranged structures are only met by chance, and it met one over 0.1 eV below the usual search's lowest in 1 of those cases. In one its lowest site was 1.6 eV (20%) higher.", "In 15 random cases on flat metals, two more layers with a finer k-mesh and more vacuum changed barriers by a mean of 0.01 eV (2% of their mean size) and at most 0.03 eV, and adsorption energies by a mean of 0.04 eV (1% or less of their mean size) and at most 0.14 eV. In 1 case the larger cell gave no barrier. In one more the two cells' lowest sites were unlike structures, 2.8 eV apart.", "In 11 random cases on flat metals, a wider cell changed barriers by a mean of 0.01 eV (3% of their mean size) and at most 0.07 eV, and adsorption energies by a mean of 0.04 eV (1% of their mean size) and at most 0.11 eV. In one more the two cells' lowest sites were unlike structures, 1.1 eV apart."], "meanings": "An adsorption energy is from the clean slab and the free atom, and is negative where the atom binds. A barrier for hopping is the highest saddle on the lowest route that was found from the adatom's lowest site to a copy of it, less that site's energy. A structure counts as rearranged, and not as a site, if an atom of the slab has left its place, or if the adatom lies over 2 Å below where it would touch the slab from above (by covalent radii). The capping N isn't counted in that height, so a site may lie between the caps or under them. At a site the N may have moved to the next hollow, but not off the slab.", "doubts": ["Some of these results are doubtful; see the notes after them."], "energies_eV": {"barrier for hopping, in the easiest direction": {"r²SCAN+rVV10": 0.698}, "adsorption energy": {"r²SCAN+rVV10": -5.161, "PBEsol": -6.195, "RPBE": -4.658}}, "not_found": ["PBEsol has no barrier for hopping in the easiest direction, as its search ended with no route whose site and highest saddle it had both matched to converged ones.", "RPBE has no barrier for hopping in the easiest direction, as its search ended with no route whose site and highest saddle it had both matched to converged ones."], "agreement_between_methods": ["The adsorption energy spans 1.537 eV among these 3 methods, or 29% of their mean size.", "They agree on the sign of each energy that more than one of them gives."], "rates_per_second": {"about": "At 25, 100, 250 and 400 °C, for crossing one copy of that saddle from the site that its barrier counts from, by transition-state theory with no tunnelling or recrossing. The prefactors haven't been checked against measurements, and an error of 0.1 eV in a barrier changes a rate 49-fold at 25 °C and 5.6-fold at 400 °C.", "hopping, in the easiest direction": {"prefactor": "6.2e12, 7.8e12, 1.1e13, 1.4e13 (assumed to be kT/h, so these rates may be tenfold off or more)", "r²SCAN+rVV10": "9.9e0, 2.9e3, 2.1e6, 8.3e7"}}, "routes_in_r²SCAN+rVV10": {"barrier for hopping, in the easiest direction": "Routes of this height span the whole plane. On the corrected potential one of them has 11 moves, of 0.0, 0.2, 1.8, 1.5, 1.8, 0.2, 0.2, 1.8, 1.5, 1.8 and 0.2 Å, and advances by (0.0, 9.4) Å. A move of under 0.3 Å is the surface's own rearrangement, such as a dimer's flip. At its highest saddle it is mostly the surface's atoms that move."}, "sites_and_saddles_in_r²SCAN+rVV10": {"lowest site": {"nearest_neighbours_A": "2 N at 1.90, 1 Ir at 2.54, 1 Ir at 2.59, 1 Ir at 2.60", "height_over_the_clean_slab's_outermost_atom_A": 0.88, "most_displaced_atom_of_the_slab": "N, by 1.62 Å, with its neighbours 1 Ir at 1.93, 1 Ir at 1.94, 1 Ir at 1.95 Å", "adatom's_Bader_charge_e": 0.72, "adatom's_Hirshfeld_moment_muB": 0.0, "change_in_the_work_function_eV": -0.64, "atoms_around_the_adatom_A": "Ru 0.00 0.00 0.00; N -1.16 1.44 -0.46; N 0.68 -1.72 -0.46; Ir -1.26 -0.72 -2.08; Ir 0.20 1.76 -1.89; Ir 1.64 -0.71 -1.89; Ir -2.48 1.63 -1.87; Ir 0.17 -2.96 -1.87; Ir 2.85 1.65 -2.04"}, "saddle of the hop": {"energy_over_the_lowest_site_eV": 0.698, "nearest_neighbours_A": "1 N at 1.90, 1 N at 1.91, 1 Ir at 2.54, 1 Ir at 2.59, 1 Ir at 2.60", "height_over_the_clean_slab's_outermost_atom_A": 0.88, "most_displaced_atom_of_the_slab": "N, by 1.62 Å, with its neighbours 1 Ir at 1.93, 1 Ir at 1.94, 1 Ir at 1.95 Å", "adatom's_Bader_charge_e": 0.72, "adatom's_Hirshfeld_moment_muB": 0.0, "change_in_the_work_function_eV": -0.62, "adatom's_rough_share_of_the_motion_along_the_path": 0.0, "atoms_around_the_adatom_A": "Ru 0.00 0.00 0.00; N 0.67 -1.72 -0.46; N -1.15 1.45 -0.47; Ir -1.23 -0.69 -2.11; Ir 0.20 1.76 -1.89; Ir 1.63 -0.72 -1.89; Ir 0.16 -2.96 -1.88; Ir -2.48 1.65 -1.87; Ir 2.86 1.64 -2.05"}, "other site 1": {"energy_over_the_lowest_site_eV": 0.122, "nearest_neighbours_A": "1 N at 1.74, 1 Ir at 2.51, 1 Ir at 2.53", "height_over_the_clean_slab's_outermost_atom_A": 0.91, "most_displaced_atom_of_the_slab": "N, by 1.57 Å, with its neighbours 1 Ir at 1.93, 2 Ir at 1.94 Å", "adatom's_Bader_charge_e": 0.63, "adatom's_Hirshfeld_moment_muB": 0.96, "cell's_moment_muB": 1.13, "change_in_the_work_function_eV": -0.63, "atoms_around_the_adatom_A": "Ru 0.00 0.00 0.00; N 1.48 -0.90 -0.14; Ir 0.87 1.14 -2.06; Ir -0.61 -1.34 -2.06; Ir -1.90 1.02 -1.96; Ir 2.09 -1.29 -1.84; N -1.88 2.67 -0.89; Ir -0.51 3.48 -2.01; Ir -3.24 -1.32 -2.09; Ir 3.49 1.08 -2.02"}, "other site 2": {"energy_over_the_lowest_site_eV": 0.171, "nearest_neighbours_A": "1 N at 1.73, 1 Ir at 2.51, 1 Ir at 2.52", "height_over_the_clean_slab's_outermost_atom_A": 0.92, "most_displaced_atom_of_the_slab": "N, by 1.56 Å, with its neighbours 1 Ir at 1.94, 2 Ir at 1.95 Å", "adatom's_Bader_charge_e": 0.61, "adatom's_Hirshfeld_moment_muB": 0.87, "cell's_moment_muB": 0.94, "change_in_the_work_function_eV": -0.63, "atoms_around_the_adatom_A": "Ru 0.00 0.00 0.00; N 0.03 1.72 -0.17; Ir -1.42 0.13 -2.07; Ir 1.43 0.14 -2.07; Ir 0.05 -2.15 -2.04; Ir 0.06 2.46 -1.87; Ir -2.66 -2.22 -1.97; Ir 2.69 -2.20 -2.10; Ir -2.73 2.45 -2.02"}}, "in_the_other_searches": {"PBEsol": {"lowest site": {"nearest_neighbours_A": "2 N at 1.90, 1 Ir at 2.53, 2 Ir at 2.59", "size_of_the_adatom's_moment_muB": 0.0}}, "RPBE": {"lowest site": {"nearest_neighbours_A": "2 N at 1.92, 1 Ir at 2.57, 2 Ir at 2.63", "size_of_the_adatom's_moment_muB": 0.0}}}, "clean_surface": {"work_function_eV": {"r²SCAN+rVV10": 5.8, "PBEsol": 5.78, "RPBE": 5.55}, "top_layer's_d_band_centre_from_the_Fermi_level_eV": {"r²SCAN+rVV10": {"Ir": -2.42}}}, "free_atom": {"moment_muB": {"r²SCAN+rVV10": 4.0, "PBEsol": 4.0, "RPBE": 4.0}}, "notes_on_the_results": {"doubts": ["The search in r²SCAN+rVV10 ended with a site or path that DFT hadn't converged and that might change a barrier.", "The search in r²SCAN+rVV10, PBEsol and RPBE stopped at its limit of paths or time, with rival routes untraced, so a barrier may be too high, and the direction that is called the easiest is only the easiest that was found."]}, "run_times": ["r²SCAN+rVV10 relaxation of a bulk metal in the DFT code (1 atoms): 12 s on 8 vCPUs (AMD EPYC).", "r²SCAN+rVV10 relaxation of a clean slab (68 atoms): 1,289 s on 16 vCPUs (AMD EPYC).", "search for sites and paths on the learned potential PET-MAD-S v1.6.0 (69 atoms): 6,394 s on 8 vCPUs (AMD EPYC).", "r²SCAN+rVV10 single points that steer the search in the DFT code, 47 runs (69 atoms): 254 to 1,024 s each on 16 vCPUs (AMD EPYC, AMD EPYC 9755, Intel Xeon, Intel Xeon 6975P-C, Intel Xeon Platinum 8375C).", "search for sites and paths on the learned potential PET-OMat-S v1.0.0, corrected to the DFT points so far, 14 runs (69 atoms): 3,931 to 20,921 s each on 16 vCPUs (AMD EPYC, Intel Xeon).", "r²SCAN+rVV10 points that settle a minimum, and its search for lower states, in the DFT code, 2 runs (69 atoms): 1,581 to 1,846 s each on 16 vCPUs (Intel Xeon).", "r²SCAN+rVV10 points that settle a saddle, and its search for lower states, in the DFT code, 11 runs (69 atoms): 947 to 2,903 s each on 16 vCPUs (AMD EPYC, AMD EPYC 9755, Intel Xeon, Intel Xeon 6975P-C).", "r²SCAN+rVV10 single points that steer the search in the DFT code, 9 runs (69 atoms): 15 to 26 s each on one H100.", "r²SCAN+rVV10 points that settle a minimum, and its search for lower states, in the DFT code (69 atoms): 54 s on one H100.", "r²SCAN+rVV10 points that settle a saddle, and its search for lower states, in the DFT code, 2 runs (69 atoms): 62 to 99 s each on one H100.", "r²SCAN+rVV10 single point of a clean slab, with the search for lower states, in the DFT code (68 atoms): 1,452 s on 16 vCPUs (AMD EPYC).", "r²SCAN+rVV10 states of a free atom in the DFT code (1 atoms): 60 s on 8 vCPUs (AMD EPYC).", "PBEsol relaxation of a bulk metal in the DFT code (1 atoms): 8 s on 8 vCPUs (AMD EPYC).", "PBEsol relaxation of a clean slab, 2 runs (68 atoms): 61 to 479 s each on 16 vCPUs (Intel Xeon).", "PBEsol single point of a clean slab, with the search for lower states, in the DFT code (68 atoms): 779 s on 16 vCPUs (Intel Xeon).", "PBEsol states of a free atom in the DFT code (1 atoms): 14 s on 8 vCPUs (AMD EPYC).", "PBEsol points that settle a minimum, and its search for lower states, in the DFT code, 4 runs (69 atoms): 38 to 54 s each on one H100.", "PBEsol points that settle a saddle, and its search for lower states, in the DFT code, 5 runs (69 atoms): 36 to 74 s each on one H100.", "PBEsol single points that steer the search in the DFT code, 23 runs (69 atoms): 15 to 31 s each on one H100.", "RPBE relaxation of a bulk metal in the DFT code (1 atoms): 9 s on 8 vCPUs (AMD EPYC).", "RPBE relaxation of a clean slab, 2 runs (68 atoms): 99 to 802 s each on 16 vCPUs (AMD EPYC, Intel Xeon).", "RPBE single point of a clean slab, with the search for lower states, in the DFT code (68 atoms): 620 s on 16 vCPUs (Intel Xeon).", "RPBE states of a free atom in the DFT code (1 atoms): 18 s on 8 vCPUs (AMD EPYC).", "RPBE points that settle a minimum, and its search for lower states, in the DFT code, 4 runs (69 atoms): 32 to 61 s each on one H100.", "RPBE points that settle a saddle, and its search for lower states, in the DFT code, 6 runs (69 atoms): 49 to 70 s each on one H100.", "RPBE single points that steer the search in the DFT code, 22 runs (69 atoms): 17 to 32 s each on one H100.", "r²SCAN+rVV10 relaxation of a clean slab (68 atoms): 20 s on one H100.", "r²SCAN+rVV10 single point of a clean slab, with the search for lower states, in the DFT code (68 atoms): 42 s on one H100.", "PBEsol relaxation of a clean slab (68 atoms): 31 s on one H100.", "PBEsol single point of a clean slab, with the search for lower states, in the DFT code (68 atoms): 24 s on one H100.", "RPBE relaxation of a clean slab (68 atoms): 16 s on one H100.", "RPBE single point of a clean slab, with the search for lower states, in the DFT code (68 atoms): 22 s on one H100."]}